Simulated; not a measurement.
{"formula": "Sc8SiAs3Te4", "space_group": "R-3m", "property": "plasma frequency and Fermi velocity", "method": {"name": "r²SCAN", "program": "The DFT code and BoltzTraP2 26.3.1", "known_error": "In our tests on 28 metals, its plasma frequencies missed the measured ones by 13% in the median and were mostly too high, most of all in the magnets Fe and FeSn, at 1.7 and 2.6 times the measured."}, "notes": ["BoltzTraP2 interpolated the bands from 489 irreducible k-points. The sums over the Fermi surface are at 300 K, without spin–orbit coupling. The plasma frequency is Drude's, unscreened. All electrons are taken to have one mean free path λ, which isn't calculated. Correlations that make electrons heavier are left out."], "values": {"plasma_frequency_eV": 3.48, "rms_fermi_velocity_1e5_m_per_s": 5.14, "resistivity_times_mean_free_path_1e-16_ohm_m2": 21.5, "lowest_plasma_frequency_eV": 2.56, "highest_plasma_frequency_eV": 3.86, "resistivity_times_mean_free_path_along_best_axis_1e-16_ohm_m2": 17.6, "resistivity_times_mean_free_path_along_worst_axis_1e-16_ohm_m2": 38.0}, "structure": {"cell": {"a": 7.972, "c": 20.023}, "sites": [["Sc", "6c", 0, 0, 0.2618], ["Sc", "18h", 0.1643, 0.8357, 0.0716], ["Si", "3a", 0, 0, 0], ["As", "9e", 0.5, 0, 0], ["Te", "3b", 0, 0, 0.5], ["Te", "9d", 0.5, 0, 0.5]], "relaxed_in": "r²SCAN", "starting_structure": "a calculated one from the Alexandria database"}, "ground_state": {"method": "r²SCAN", "program": "dft", "energy_above_hull_meV_per_atom": 26, "magnetic_order": "none"}, "notes_on_the_results": {"notes": ["The plasma frequency is 3.86 eV in the ab plane and 2.56 along c, with a root mean square of 3.48. On their own k-mesh, these sums have 0.40 states per eV and atom at the Fermi level.", "The resistivity times λ is 17.6 × 10⁻¹⁶ Ω m² in the ab plane and 38.0 along c, with a harmonic mean of 21.5."]}, "run_times": {"this_property": ["r²SCAN single point with band energies, 7 runs (16 atoms, 5×5×5 k-mesh): from 12 s (bands at 32 k-points) to 42 s (bands at 489 k-points) on 16 vCPUs (AMD EPYC), summing to 3.4 min.", "BoltzTraP2, band interpolation and Boltzmann transport, 4 runs (16 atoms, 6 bands): from 2 s (32 irreducible k-points) to 4 s (489 irreducible k-points) on 4 vCPUs (Intel Xeon), summing to 11 s.", "Together these used 55 vCPU-minutes."]}}